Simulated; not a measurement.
{"formula": "CuCl2·2H2O", "space_group": "Pmna", "property": "electric field gradients and quadrupole couplings", "method": {"name": "r²SCAN+U+rVV10 (U = 3 eV on Cu)", "program": "dft", "known_error": "In our tests on 74 crystals, none a known magnet or with a U, 83 quadrupole couplings lay typically 10% from the measured ones, but small ones can be far off, and in four salts with nearly degenerate d orbitals Fe's Mössbauer splittings were mostly 1.6 to 3 times too large."}, "notes": ["The gradients are for atoms at rest. Vzz is the tensor's principal value of largest size. A coupling is the size of eQVzz/h, for the isotope's tabulated quadrupole moment Q (Stone, IAEA, INDC(NDS)-0833, 2021).", "The gradients are those of the magnetic state, whose order, uneven filling of the orbitals or slight distortion can give a site a gradient or an asymmetry that the structure's symmetry forbids. Where it makes a site's atoms differ, the largest is given. An NQR line leaves out the hyperfine field of that order, which would split it.", "Our tests had no ²H. Where water or a CH₃, NH₃ or NH₄ group turns, a measured coupling is an average, and can be far smaller.", "The remaining notes are on the crystal's structure and ground state.", "In our tests on ten oxides and oxychlorides of divalent Cu, the gap in r²SCAN with a U missed measured ones by 0.4 eV on average, and was from 1.0 too narrow to 0.4 too wide.", "r²SCAN+U+rVV10 can choose the wrong magnetic order, or give one to a crystal that really has none."], "caution": "The crystal's structure or ground state is in some doubt; see the notes after the results.", "structure": {"cell": {"a": 7.986, "b": 3.686, "c": 7.234}, "sites": [["Cu", "2a", 0, 0, 0], ["O", "4e", 0.2415, 0, 0], ["H", "8i", 0.1879, 0.1402, 0.4159], ["Cl", "4h", 0, 0.3939, 0.2456]], "relaxed_in": "r²SCAN+U+rVV10 (U = 3 eV on Cu)", "starting_structure": "a measured one from the Crystallography Open Database"}, "values": {"sites": {"Cu": {"Vzz_1e21_V_per_m2": -16.7, "asymmetry": 0.29, "Vzz_axis": "at 90° to its shortest bond (to O)", "isotope": "63Cu", "quadrupole_coupling_size_MHz": 88.8, "highest_NQR_line_MHz": 45.0}, "O": {"Vzz_1e21_V_per_m2": -16.8, "asymmetry": 0.42, "isotope": "17O", "quadrupole_coupling_size_MHz": 10.4, "highest_NQR_line_MHz": 3.01}, "H": {"Vzz_1e21_V_per_m2": 3.61, "asymmetry": 0.16, "isotope": "2H", "quadrupole_coupling_size_MHz": 0.249, "highest_NQR_line_MHz": 0.197}, "Cl": {"Vzz_1e21_V_per_m2": 8.87, "asymmetry": 0.38, "isotope": "35Cl", "quadrupole_coupling_size_MHz": 17.5, "highest_NQR_line_MHz": 8.97}}}, "ground_state": {"method": "r²SCAN+U+rVV10", "program": "dft", "energy_above_hull_meV_per_atom": 0, "magnetic_order": "antiferromagnetic"}, "notes_on_the_results": {"notes": ["By Löwdin's projections, Cu's d orbitals hold 9.28 electrons, and dxy + dx²−y² − (dxz + dyz)/2 − dz² is −0.64, with z along the axis of Vzz. These counts move charge from anions to cations, so they compare only between sites with like neighbours, and to about 0.03 electron. A positive imbalance makes Vzz more positive, but uneven p orbitals, which aren't counted, often outweigh it.", "The remaining notes are on the crystal's structure and ground state.", "Its volume ends 5% smaller than in the measured structure from which it began. The calculation leaves out thermal and zero-point expansion.", "The electrons with a U may settle in several states, and this is the lowest that a search found in this cell."]}, "run_times": {"this_property": ["r²SCAN+U+rVV10 single point with electric field gradients (36 atoms, 96 k-points, spin-polarised): 29 s on 16 vCPUs (AMD EPYC).", "r²SCAN+U+rVV10 single point (36 atoms, 96 k-points, spin-polarised): 36 s on 16 vCPUs (AMD EPYC).", "Together these used 17 vCPU-minutes."]}}